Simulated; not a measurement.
{"formula": "ScTiCoNi", "space_group": "F-43m", "property": "phonon-limited electrical resistivity", "method": {"name": "An attempt at harmonic phonons and their coupling to each spin's electrons by linear response in PBEsol, without spin–orbit coupling", "program": "dft", "known_error": "It leaves out magnons and disorder of the spins, and in our tests it gave 0.24 to 0.79 times the measured resistivities of seven magnets that are ordered at 300 K, and Fe's current a polarisation of 21%, against 77% measured in a film (arXiv:2412.20531)."}, "notes": ["It's in PBEsol since the DFT code's linear response in r²SCAN doesn't take magnets.", "The remaining notes are on the crystal's structure and ground state.", "r²SCAN puts the magnetic metals Cr, Fe and Co too low in energy beside many of their compounds, so one that has been made can seem unstable, most of all where that element is among its competing phases.", "r²SCAN can give a metal moments that are too large, or that the real one lacks, and can choose the wrong order."], "caution": "The crystal's structure or ground state is in some doubt; see the notes after the results.", "structure": {"cell": {"a": 6.149}, "sites": [["Sc", "4a", 0, 0, 0], ["Ti", "4b", 0.5, 0.5, 0.5], ["Co", "4c", 0.25, 0.25, 0.25], ["Ni", "4d", 0.75, 0.75, 0.75]], "relaxed_in": "r²SCAN", "starting_structure": "a calculated one from the Alexandria database"}, "values": {"resistivity_300K_microohm_cm": null}, "ground_state": {"method": "r²SCAN", "program": "dft", "energy_above_hull_meV_per_atom": 113, "magnetic_order": "ferromagnetic", "kind_of_order_is_decided_in_this_method": false}, "notes_on_the_results": {"notes": ["No value is given. PBEsol loses its moments, so the response would be of another state than the ground state's.", "The remaining notes are on the crystal's structure and ground state.", "The magnetic order is undecided, since the lowest states are too close to rank with confidence."]}, "run_times": {"this_property": ["PBEsol single point (4 atoms, 6×6×6 k-mesh, spin-polarised): 7 s on 4 vCPUs (Intel Xeon).", "PBEsol relaxation, 3 runs (4 atoms): from 30 s (16×16×16 k-mesh, 3 steps) to 93 s (16×16×16 k-mesh, spin-polarised, 2 steps) on 4 vCPUs (Intel Xeon), summing to 2.9 min.", "Together these used 12 vCPU-minutes."]}}